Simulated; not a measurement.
{"formula": "Mg2TeS", "space_group": "P3m1", "property": "electric field gradients and quadrupole couplings", "method": {"name": "r²SCAN+rVV10", "program": "dft", "known_error": "In our tests on 74 crystals, 83 quadrupole couplings of various elements lay typically 10% from the measured ones, and within 25% four times in five, though small ones can be far off."}, "notes": ["The gradients are for atoms at rest. Vzz is the tensor's principal value of largest size. A coupling is the size of eQVzz/h, for the isotope's tabulated quadrupole moment Q (Stone, IAEA, INDC(NDS)-0833, 2021). A site's number counts its element's sites in the structure's order.", "Spin–orbit coupling is left out, which can move the gradients at and beside Te. In our tests it moved some heavy elements' by next to nothing, and Bi's in Bi₂Se₃ by over half.", "The remaining notes are on the crystal's structure and ground state.", "The gap in r²SCAN+rVV10 is typically 20 to 30% too narrow, by our tests.", "With spin–orbit coupling a gap in r²SCAN+rVV10 is usually too narrow, so it needn't be nearer the real one than the gap without."], "caution": "The crystal's structure or ground state is in some doubt; see the notes after the results.", "values": {"sites": {"Mg1": {"Vzz_1e21_V_per_m2": 0.54, "asymmetry": 0.0, "Vzz_axis": "along c (towards a neighbouring Te)", "isotope": "25Mg", "quadrupole_coupling_size_MHz": 2.59, "highest_NQR_line_MHz": 0.776}, "Mg2": {"Vzz_1e21_V_per_m2": -0.63, "asymmetry": 0.0, "Vzz_axis": "along c (towards a neighbouring S)", "isotope": "25Mg", "quadrupole_coupling_size_MHz": 3.03, "highest_NQR_line_MHz": 0.91}, "Te": {"Vzz_1e21_V_per_m2": 11.2, "asymmetry": 0.0}, "S": {"Vzz_1e21_V_per_m2": -2.59, "asymmetry": 0.0, "isotope": "33S", "quadrupole_coupling_size_MHz": 4.35, "highest_NQR_line_MHz": 2.17}}}, "structure": {"cell": {"a": 4.275, "c": 6.96}, "sites": [["Mg", "1a", 0, 0, 0], ["Mg", "1b", "1/3", "2/3", 0.4371], ["Te", "1a", 0, 0, 0.5984], ["S", "1b", "1/3", "2/3", 0.0867]], "relaxed_in": "r²SCAN+rVV10", "starting_structure": "a calculated one from the Open Quantum Materials Database"}, "ground_state": {"method": "r²SCAN+rVV10", "program": "dft", "energy_above_hull_meV_per_atom": 91, "magnetic_order": "none"}, "notes_on_the_results": {"notes": ["The remaining notes are on the crystal's structure and ground state.", "Another structure of this formula, one from Alexandria in space group I-42d, lies 35 meV per atom below the crystal."]}, "run_times": {"this_property": ["r²SCAN+rVV10 single point with electric field gradients (4 atoms, 450 k-points): 7 s on 4 vCPUs (AMD EPYC)."]}}